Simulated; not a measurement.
{"formula": "Lu2Te5O13", "space_group": "P-1", "property": "effective masses", "method": {"name": "r²SCAN+rVV10 without spin–orbit coupling or phonons, as the bare bands' conductivity masses, averaged over each edge's carriers at 300 K", "program": "The DFT code and BoltzTraP2 26.3.1", "known_error": "In our tests against HSE06 with spin–orbit coupling, r²SCAN's mean masses were 8% off for the electrons of 12 semiconductors and 13% off for the holes of nine, which were mostly too light."}, "notes": ["A carrier's mass is the harmonic mean over directions.", "The distance to the next band is the least at one k-point, among the states within 0.1 eV of the edge.", "Spin–orbit coupling on its heavy atoms can change the masses markedly.", "r²SCAN puts lutetium's filled 4f level too high, so it may form the valence top here or mix into it, where a real crystal's doesn't.", "Coordinates of k are in the reciprocal axes of the conventional cell.", "The remaining notes are on the crystal's structure and ground state.", "The gap in r²SCAN+rVV10 is typically 20 to 30% too narrow, by our tests."], "values": {"electron_mass_mₑ": 1.2, "electron_masses_by_direction_mₑ": {"at 14° from [01−1]": 0.86, "at 16° from [110]": 1.4, "at 26° from [1−10]": 1.9}, "electron_mass_within_layers_mₑ": 1.4, "electron_density_of_states_mass_mₑ": 1.2, "effective_density_of_conduction_states_at_300_K_per_cm3": 3.5e+19, "conduction_bottom_at": "zone-boundary point k = (0, 0.5, 0.5)", "distance_to_the_next_conduction_band_eV": 0.2, "hole_mass_mₑ": 2.3, "hole_masses_by_direction_mₑ": {"at 5° from [101]": 1.2, "at 5° from the normal to the ac plane": 3.5, "at 24° from [10−1]": 5.5}, "hole_mass_within_layers_mₑ": 2.8, "hole_density_of_states_mass_mₑ": 3.4, "effective_density_of_valence_states_at_300_K_per_cm3": 1.6e+20, "valence_top_at": "zone-boundary point k = (0.5, 0, 0)", "distance_to_the_next_valence_band_eV": 0.11}, "structure": {"cell": {"a": 6.829, "b": 8.556, "c": 10.418, "alpha": 88.34, "beta": 86.54, "gamma": 74.73}, "sites": [["Lu", "2i", 0.0001, 0.2603, 0.2614], ["Lu", "2i", 0.449, 0.47, 0.3193], ["Te", "2i", 0.1277, 0.3493, 0.6038], ["Te", "2i", 0.1579, 0.8042, 0.1354], ["Te", "2i", 0.2717, 0.3964, 0.9809], ["Te", "2i", 0.2913, 0.8802, 0.4706], ["Te", "2i", 0.4371, 0.9054, 0.8025], ["O", "2i", 0.0403, 0.3517, 0.0648], ["O", "2i", 0.0569, 0.821, 0.5363], ["O", "2i", 0.0631, 0.2694, 0.78], ["O", "2i", 0.0636, 0.0168, 0.193], ["O", "2i", 0.1286, 0.4931, 0.3989], ["O", "2i", 0.2325, 0.5012, 0.6837], ["O", "2i", 0.3135, 0.7354, 0.7905], ["O", "2i", 0.3266, 0.2255, 0.2788], ["O", "2i", 0.3375, 0.7374, 0.2685], ["O", "2i", 0.3362, 0.5129, 0.1156], ["O", "2i", 0.3446, 0.985, 0.6226], ["O", "2i", 0.4577, 0.1916, 0.0177], ["O", "2i", 0.4683, 0.6716, 0.4986]], "relaxed_in": "r²SCAN+rVV10", "starting_structure": "a measured one from the Crystallography Open Database"}, "ground_state": {"method": "r²SCAN+rVV10", "program": "dft", "energy_above_hull_meV_per_atom": 1, "magnetic_order": "none"}, "run_times": {"this_property": ["r²SCAN+rVV10 single point with band energies, 6 runs (40 atoms, 18 k-points): from 11 s (bands at 1 k-point) to 2.2 min (bands at 320 k-points) on 16 vCPUs (AMD EPYC), summing to 7.6 min.", "BoltzTraP2, band interpolation and Boltzmann transport (40 atoms, 7 bands, 568 irreducible k-points): 7 s on 4 vCPUs (AMD EPYC).", "Together these used 2.0 vCPU-hours."]}}